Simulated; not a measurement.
{"formula": "Sb2Se3", "space_group": "P2_1/m", "property": "large polarons", "method": {"name": "r²SCAN+rVV10, by Fröhlich's model and Feynman's solution of it, from the band masses, the Born charges and the vibrations at Γ, with the response to a field in r²SCAN", "program": "dft", "known_error": "In our tests on six simple semiconductors and halides, the electrons' coupling lay within 20% of the value that follows from measurements in five (listed by Devreese, arXiv:cond-mat/0004497) and was half of it in CuCl (whose measured phonon we took from memory), and holes, edges of d or f bands and compounds of Pb, Bi or Po weren't tested."}, "notes": ["The values leave out spin–orbit coupling."], "caution": "Some of these results are doubtful; see the notes after them.", "values": {"electron_frohlich_coupling": null, "electron_polaron_binding_meV": null, "electron_polaron_mass_m_e": null, "hole_frohlich_coupling": null, "hole_polaron_binding_meV": null, "hole_polaron_mass_m_e": null, "mean_longitudinal_polar_phonon_meV": null}, "structure": {"cell": {"a": 6.317, "b": 3.997, "c": 11.278, "beta": 97.17}, "sites": [["Sb", "2e", 0.18, 0.25, 0.1252], ["Sb", "2e", 0.2367, 0.25, 0.4706], ["Se", "2e", 0.5888, 0.25, 0.3703], ["Se", "2e", 0.7721, 0.25, 0.0504], ["Se", "2e", 0.9334, 0.25, 0.7043]], "relaxed_in": "r²SCAN+rVV10", "starting_structure": "a calculated one from the Open Quantum Materials Database"}, "ground_state": {"method": "r²SCAN+rVV10", "program": "dft", "energy_above_hull_meV_per_atom": 43, "magnetic_order": "none"}, "notes_on_the_results": {"notes": ["A vibration at Γ is imaginary, at 49i cm⁻¹, so the crystal would distort. That vibration's kinetic energy is 53% Se and 47% Sb. The model can't be solved with that vibration. ε∞, which doesn't depend on the vibrations, is 18.17.", "The remaining notes are on the crystal's structure and ground state.", "The crystal's relaxation moved far from the starting structure.", "The crystal lies 43 meV per atom above another structure of this formula, a measured one (COD 1537807) in space group Pnma, whose strongest bonds, judged by their lengths, form chains.", "In r²SCAN+rVV10, a gap as narrow as this crystal's is often half the real one, or less."]}, "run_times": {"this_property": ["r²SCAN+rVV10 finite-difference Γ-point phonons with their ground state (10 atoms, 144 k-points): 2.3 min on 16 vCPUs (AMD EPYC).", "r²SCAN DFPT permittivity and Born charges with their ground state (10 atoms, 144 k-points, further k-points of its own for the field's response): 89 s on 16 vCPUs (AMD EPYC).", "r²SCAN+rVV10 single point with band energies, 2 runs (10 atoms, 80 k-points, bands at 105 k-points): 9 to 11 s each on 16 vCPUs (AMD EPYC).", "Together these used 66 vCPU-minutes."]}}